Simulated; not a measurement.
{"series": "Sc(MeCp)2* + H* → Sc(MeCp)* + MeCpH* (MeCpH is 1-methylcyclopentadiene, C6H8) (MeCp is methylcyclopentadienyl, C6H7), on the clean faces of conductors", "what_changes": "the face", "about": "These values are gathered from the members' own records, and the series may have further members that aren't given here. A pair of members is compared in the methods that have both. The methods disagree on it if two put it in opposite orders, each by more than any stated margin, and it's otherwise too close to tell if one is within that margin. Signs are counted likewise. A percentage is null where the mean size is within the margin. Agreement between methods doesn't show that they're right.", "quantities": [{"quantity": "the reaction's energy, in eV", "methods_and_checks": ["Plane-wave PAW DFT. rev-vdW-DF2 made the structures and vibrations, from starts that learned potentials proposed, and r²SCAN+rVV10, optB88-vdW and RPBE are single points on those structures. optB88-vdW is close kin to rev-vdW-DF2, so their agreement shows little, and RPBE has no dispersion, so it binds large fragments too weakly. A star marks what is adsorbed. Each fragment is alone in its cell on a clean face, where a film that grows is crowded and rough. Energies are electronic, with no zero-point energy unless they say so. Against 9 binding energies of H, O and small molecules on Ru, Rh and Ir, derived from measurements, the mean absolute error was 0.33 eV (29% of the mean size) in rev-vdW-DF2, 0.49 (43%) in r²SCAN+rVV10, 0.33 (29%) in optB88-vdW and 0.29 (25%) in RPBE. In rev-vdW-DF2, all of them were too strong. RPBE's error is mostly that of NH₃ and two alkanes, which it binds too weakly or not at all. In rev-vdW-DF2, 7 differences between them of over 0.2 eV (0.61 on average) were 25% off, and 100% had the right sign. So rev-vdW-DF2 missed our pass mark (0.2 eV and 25%, with differences under 50% off and 85% right in sign). Trends between faces are barely tested. No measured case had a halogen, a precursor or a large ligand, or was on Mo or a compound. In all 26 whole reactions that were checked against tabulated enthalpies (of metal halides, carbonyls and RuO₄), all four methods put the way from the gaseous precursor to the film too far uphill, by a mean 1.6 to 1.9 eV a molecule (47% to 57% of the mean size). Their spread doesn't show this error, and how it's shared among the steps is unknown."], "members": [{"member": "Al₃Sc(111)", "rev-vdW-DF2": 0.7, "r²SCAN+rVV10": 0.68, "optB88-vdW": 0.75, "RPBE": 0.48}, {"member": "ScSi(010)", "rev-vdW-DF2": 1.85, "r²SCAN+rVV10": 1.87, "optB88-vdW": 1.87, "RPBE": 1.78}], "agreement": {"margin": 0.05, "all methods but RPBE": {"on_each_member's_sign": {"agree": 2, "disagree": 0}, "on_each_pair's_order": {"agree": 1, "disagree": 0}}, "all methods": {"on_each_member's_sign": {"agree": 2, "disagree": 0}, "on_each_pair's_order": {"agree": 1, "disagree": 0}}, "r²SCAN+rVV10 against rev-vdW-DF2": {"on_each_member's_sign": {"agree": 2, "disagree": 0}, "on_each_pair's_order": {"agree": 1, "disagree": 0}, "mean_difference": 0.0, "mean_absolute_difference_as_percent_of_the_mean_size": 1.6, "mean_absolute_difference_in_changes_between_members_as_percent_of_their_mean_size": 3.5}, "optB88-vdW against rev-vdW-DF2": {"on_each_member's_sign": {"agree": 2, "disagree": 0}, "on_each_pair's_order": {"agree": 1, "disagree": 0}, "mean_difference": 0.035, "mean_absolute_difference_as_percent_of_the_mean_size": 2.7, "mean_absolute_difference_in_changes_between_members_as_percent_of_their_mean_size": 2.6}, "RPBE against rev-vdW-DF2": {"on_each_member's_sign": {"agree": 2, "disagree": 0}, "on_each_pair's_order": {"agree": 1, "disagree": 0}, "mean_difference": -0.145, "mean_absolute_difference_as_percent_of_the_mean_size": 11.4, "mean_absolute_difference_in_changes_between_members_as_percent_of_their_mean_size": 13.0}}}, {"quantity": "the barrier, as the rise from the reactants to the highest of them, the top and the products, in eV", "methods_and_checks": ["Plane-wave PAW DFT. rev-vdW-DF2 made the structures and vibrations, from starts that learned potentials proposed, and r²SCAN+rVV10, optB88-vdW and RPBE are single points on those structures. optB88-vdW is close kin to rev-vdW-DF2, so their agreement shows little, and RPBE has no dispersion, so it binds large fragments too weakly. A star marks what is adsorbed. Each fragment is alone in its cell on a clean face, where a film that grows is crowded and rough. Energies are electronic, with no zero-point energy unless they say so. Against 15 barriers of small molecules on Ru, Rh, Ir and NiAl, derived from measurements (three are those of functionals that match molecular beams, one of them RPBE), the mean absolute error was 0.41 eV (46% of the mean size) in rev-vdW-DF2, 0.50 (55%) in r²SCAN+rVV10, 0.35 (39%) in optB88-vdW and 0.16 (18%) in RPBE. On average rev-vdW-DF2 put the 7 from the gas 0.56 eV (77%) too low, the 5 splittings on the surface 0.29 eV (31%) too low and the 3 recombinations 0.28 eV (22%) too high. In rev-vdW-DF2, 29 differences between them of over 0.2 eV (0.87 on average) were 58% off, and 86% had the right sign. So rev-vdW-DF2 missed our pass mark (0.2 eV and 25%, with differences under 50% off and 85% right in sign). RPBE met it. Trends between faces are barely tested. No measured case had a halogen, a precursor or a large ligand, or was on Mo or a silicide. In all 26 whole reactions that were checked against tabulated enthalpies (of metal halides, carbonyls and RuO₄), all four methods put the way from the gaseous precursor to the film too far uphill, by a mean 1.6 to 1.9 eV a molecule (47% to 57% of the mean size). Their spread doesn't show this error, and how it's shared among the steps is unknown."], "members": [{"member": "Al₃Sc(111)", "note": "On the lowest proposed path DFT couldn't converge this step's saddle, so the barrier is only an estimate, which may be too high or too low. The top moves an atom of the slab by 1.04 Å, so it doesn't simply lie on the face as that was cut.", "rev-vdW-DF2": 1.5, "r²SCAN+rVV10": 1.59, "optB88-vdW": 1.52, "RPBE": 1.33}, {"member": "ScSi(010)", "rev-vdW-DF2": 2.32, "r²SCAN+rVV10": 2.5, "optB88-vdW": 2.35, "RPBE": 2.3}], "agreement": {"margin": 0.05, "all methods but RPBE": {"on_each_member's_sign": {"agree": 2, "disagree": 0}, "on_each_pair's_order": {"agree": 1, "disagree": 0}}, "all methods": {"on_each_member's_sign": {"agree": 2, "disagree": 0}, "on_each_pair's_order": {"agree": 1, "disagree": 0}}, "r²SCAN+rVV10 against rev-vdW-DF2": {"on_each_member's_sign": {"agree": 2, "disagree": 0}, "on_each_pair's_order": {"agree": 1, "disagree": 0}, "mean_difference": 0.135, "mean_absolute_difference_as_percent_of_the_mean_size": 7.1, "mean_absolute_difference_in_changes_between_members_as_percent_of_their_mean_size": 11.0}, "optB88-vdW against rev-vdW-DF2": {"on_each_member's_sign": {"agree": 2, "disagree": 0}, "on_each_pair's_order": {"agree": 1, "disagree": 0}, "mean_difference": 0.025, "mean_absolute_difference_as_percent_of_the_mean_size": 1.3, "mean_absolute_difference_in_changes_between_members_as_percent_of_their_mean_size": 1.2}, "RPBE against rev-vdW-DF2": {"on_each_member's_sign": {"agree": 2, "disagree": 0}, "on_each_pair's_order": {"agree": 1, "disagree": 0}, "mean_difference": -0.095, "mean_absolute_difference_as_percent_of_the_mean_size": 5.0, "mean_absolute_difference_in_changes_between_members_as_percent_of_their_mean_size": 18.3}}}]}